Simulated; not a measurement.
{"formula": "BN", "crystal": "cubic BN", "space_group": "F-43m", "property": "how much a point defect lowers the lattice thermal conductivity", "of": {"defect": "As on B's site", "site": "4a (0, 0, 0)", "charge": 2, "unpaired_electrons": 0, "guest's_distance_from_that_site_in_r²SCAN_Å": 0.0, "masses_amu": {"As": 74.9, "B": 10.8}, "1e20_per_cm3_as_percent_of_the_atoms": 0.059}, "series": ["Defects on B's site in cubic BN, at a charge of +2, as scatterers of heat", "As on B's site in cubic BN, at each charge, as a scatterer of heat", "As on B's site in different crystals, at a charge of +2, as a scatterer of heat"], "method": {"programs": "VASP 6.6.1 for the forces, phono3py 4.13 for three-phonon scattering and the Boltzmann equation, FourPhonon 1.3 for four-phonon scattering, and our own scripts for the sum over the three lowest branches, isotope scattering (by Tamura's formula), relaxations, force constants and T-matrix", "steps": ["The defect's spin and starting structure were taken from a separate search of ours in VASP, among several structures. By that search's energies in r²SCAN, set against HSE06's band edges, this is its stable charge for Fermi levels from 0 to 3.98 eV above the valence-band top, in a gap of 5.79 eV.", "It was relaxed in r²SCAN in supercells of 64 and 216 sites, and from r²SCAN's structure in HSE06 and in PBEsol in 64, each at that method's own lattice constants, in a uniform background charge. Since one k-point can distort a defect in the small supercell, r²SCAN relaxed it there with 4 symmetric ones, and the force that one alone then leaves was taken out of the other two methods' relaxations. Its distances and stretching constants are given for the large supercell in r²SCAN, and for the small one in the other two.", "In each of those, force constants were calculated for the guest and its first neighbours, and for any far-moved or spin-bearing atoms and their neighbours, by moves of ±0.02 Å, with symmetry used for equivalent atoms. In r²SCAN's small supercell that was done for the nearest 17 atoms, out to about the second neighbours, and every method takes the outer ones' part from there. HSE06 and PBEsol take the change from the small supercell to the large one from r²SCAN. Further out, to about 7 Å, the change in the force constants comes from the defect's strain and the pure crystal's third-order constants.", "Each phonon's rate of scattering is the T-matrix's, which holds to all orders for one defect in an endless crystal (after Mingo and others, 2010). It's averaged over the defect's orientations, multiplied by the concentration, and added to the phonon's other rates. A rate that is given for a frequency is a weighted mean over the phonons within about 12% of it, each scaled to it as the fourth power (or within about 20% and as the square, for the pure crystal's). So near a sharp resonance it can be far from the rate at that very frequency. Mass and bonds interfere, so their separate parts don't add up to the whole. A resonance here is a frequency at which one scattering channel's phase shift rises through an odd multiple of π/2, where that channel scatters as strongly as it can. It may be sharp or very broad, and is counted only if the shift goes on by at least 0.1π before it falls back. The shifts are found with the crystal's spectrum smoothed over about 0.2% of its highest frequency, so a resonance that needs a sharper feature of that spectrum, such as a flat band's edge, isn't counted. In 200 tests on coarser grids of frequencies and wavevectors, 96% gave the same result within 3%. In the others the lowest resonance moved by up to 60%, or was found on only one grid.", "The pure crystal was relaxed in each method, at 0 K and with no thermal expansion. HSE06's was relaxed in r²SCAN with the hybrid's change in the forces and stress added, as found in a supercell of 64 atoms.", "Its harmonic force constants come from moving each atom by ±0.02 Å, in r²SCAN in a supercell of 216 atoms. HSE06's and PBEsol's are those, plus the method's own difference from r²SCAN in 64 atoms. Each supercell has one k-point, away from Γ, and a cutoff of 420 eV. The dipoles' long-range part has VASP's Born charges in PBEsol, and the electronic permittivity in r²SCAN from our DFT code. It's multiplied by 0.97 in HSE06 and 0.83 in PBEsol, as fitted to their distant force constants.", "Its third- and fourth-order constants were fitted to the forces in small, randomly shaken supercells, in r²SCAN and in PBEsol. HSE06 has no fit of its own. It takes r²SCAN's, with the third order multiplied by 1.06, the ratio of the two methods' cubic forces in one shaken supercell.", "The conductivity is the lattice's alone, with three-phonon, four-phonon and natural isotope scattering, and is a mean over directions unless one is named. Relaxation times were summed over a mesh of 29,791 wavevectors, except in the three lowest branches, which our own script summed over 6,000 distinct ones that crowd towards Γ. There the three- and four-phonon rates are interpolated, with the three-phonon ones near Γ calculated on meshes two and four times as fine. For longer waves than were calculated, both are taken to fall as the square of the frequency. What the full solution of the Boltzmann equation adds to the relaxation times' result was taken from a mesh of 9,261 wavevectors, and the tunnelling between branches was added."], "known_error": "This method missed our pass mark against measurements at 300 K. For 11 impurities that give few free carriers, r²SCAN's added thermal resistivity is typically off by a factor of 1.6, either way, where the mark was 1.5. The worst three are off by 2.5 to 3, and the conductivity itself typically by 22%. Of 21 pairs of their samples that differ clearly, 15 are in the right order. A twelfth impurity gave no result. It's much worse for dopants that give free carriers. For five in Si, 3C-SiC and GaN, the measured added resistivity is typically four times r²SCAN's, and can be far more, probably because the carriers' own scattering is left out. So these values aren't those of a crystal with that many free carriers. The change in the force constants is cut off beyond the nearest atoms, in every method alike. Against r²SCAN's own forces for a frozen sound wave, on ten dopants, that put the bonds' part of the scattering off by about 10% in the middle of the acoustic band, and by a typical factor of 1.5 (2.7 at worst) at the lowest frequencies tested, either way. Against published calculations of 12 defects, r²SCAN's added resistivity is within 40% for nine. For three shallow dopants it's about two to four times smaller than theirs, which we haven't explained."}, "results": {"r²SCAN": {"mean_conductivity_at_300_K_without_free_carriers_W_per_m_K": {"pure": 788, "1e17 per cm³": 784, "1e18 per cm³": 754, "1e19 per cm³": 613, "1e20 per cm³": 322, "1e21 per cm³": 100}, "defects_per_cm3_that_lower_it_by": {"a tenth": 2.9e+18, "half": 5.9e+19}, "with_1e20_defects_per_cm3": {"fall_at_300_K_percent": 59, "added_thermal_resistivity_at_300_K_m_K_per_kW": 1.8, "conductivity_at_300_K_with_part_of_the_scattering_W_per_m_K": {"the change of mass alone": 336, "the change of the bonds alone": 607}, "other_conductivities_W_per_m_K": {"at 200 K": {"pure": 1530, "with_defects": 462}, "at 400 K": {"pure": 588, "with_defects": 290}, "at 600 K": {"pure": 414, "with_defects": 249}, "with boundaries that limit free paths to 20 nm, at 300 K": {"pure": 67.5, "with_defects": 55.8}, "with boundaries that limit free paths to 100 nm, at 300 K": {"pure": 216, "with_defects": 132}, "with boundaries that limit free paths to 1000 nm, at 300 K": {"pure": 535, "with_defects": 222}}, "below_which_half_of_the_heat_is_carried_by_relaxation_times_at_300_K": {"frequency_THz": {"pure": 11}, "free_path_nm": {"pure": 270}}, "mean_scattering_rates_of_phonons_at_300_K_per_ns": {"3 THz": {"by_the_defects": 0.79, "by_their_mass_alone": 0.75, "by_their_bonds_alone": 0.03, "in_the_pure_crystal": 5.4}, "4 THz": {"by_the_defects": 3.2, "by_their_mass_alone": 3.1, "by_their_bonds_alone": 0.1, "in_the_pure_crystal": 9.0}, "6 THz": {"by_the_defects": 43, "by_their_mass_alone": 41, "by_their_bonds_alone": 0.59, "in_the_pure_crystal": 19}, "8 THz": {"by_the_defects": 530, "by_their_mass_alone": 500, "by_their_bonds_alone": 2.1, "in_the_pure_crystal": 27}, "12 THz": {"by_the_defects": 110, "by_their_mass_alone": 100, "by_their_bonds_alone": 14, "in_the_pure_crystal": 39}, "16 THz": {"by_the_defects": 87, "by_their_mass_alone": 63, "by_their_bonds_alone": 58, "in_the_pure_crystal": 69}}}, "lowest_resonance": {"frequency_THz": 8.3}, "the_guest's_neighbours": [{"to": "4 N", "distance_Å": 1.74, "stretching_constant_eV_per_Å2": 26.9}], "B's_neighbours_in_the_pure_crystal": [{"to": "4 N", "distance_Å": 1.56, "stretching_constant_eV_per_Å2": 9.3}], "principal_stiffnesses_against_moving_that_atom_alone_eV_per_Å2": {"As": [54.1, 54.1, 54.1], "B in the pure crystal": [33.1, 33.1, 33.1]}}, "HSE06": {"mean_conductivity_at_300_K_without_free_carriers_W_per_m_K": {"pure": 879, "1e17 per cm³": 874, "1e18 per cm³": 836, "1e19 per cm³": 671, "1e20 per cm³": 349, "1e21 per cm³": 110}, "defects_per_cm3_that_lower_it_by": {"a tenth": 2.6e+18, "half": 5.4e+19}, "with_1e20_defects_per_cm3": {"fall_at_300_K_percent": 60, "added_thermal_resistivity_at_300_K_m_K_per_kW": 1.7, "conductivity_at_300_K_with_part_of_the_scattering_W_per_m_K": {"the change of mass alone": 360, "the change of the bonds alone": 674}, "other_conductivities_W_per_m_K": {"at 200 K": {"pure": 1720, "with_defects": 507}, "at 400 K": {"pure": 651, "with_defects": 313}, "at 600 K": {"pure": 460, "with_defects": 271}, "with boundaries that limit free paths to 20 nm, at 300 K": {"pure": 69.4, "with_defects": 57.5}, "with boundaries that limit free paths to 100 nm, at 300 K": {"pure": 226, "with_defects": 138}, "with boundaries that limit free paths to 1000 nm, at 300 K": {"pure": 579, "with_defects": 234}}, "below_which_half_of_the_heat_is_carried_by_relaxation_times_at_300_K": {"frequency_THz": {"pure": 11}, "free_path_nm": {"pure": 310}}, "mean_scattering_rates_of_phonons_at_300_K_per_ns": {"3 THz": {"by_the_defects": 0.76, "by_their_mass_alone": 0.71, "by_their_bonds_alone": 0.028, "in_the_pure_crystal": 4.7}, "4 THz": {"by_the_defects": 3.1, "by_their_mass_alone": 2.9, "by_their_bonds_alone": 0.095, "in_the_pure_crystal": 8.4}, "6 THz": {"by_the_defects": 41, "by_their_mass_alone": 36, "by_their_bonds_alone": 0.56, "in_the_pure_crystal": 16}, "8 THz": {"by_the_defects": 520, "by_their_mass_alone": 460, "by_their_bonds_alone": 2.0, "in_the_pure_crystal": 23}, "12 THz": {"by_the_defects": 110, "by_their_mass_alone": 110, "by_their_bonds_alone": 14, "in_the_pure_crystal": 35}, "16 THz": {"by_the_defects": 86, "by_their_mass_alone": 65, "by_their_bonds_alone": 59, "in_the_pure_crystal": 65}}}, "lowest_resonance": {"frequency_THz": 8.3}, "the_guest's_neighbours": [{"to": "4 N", "distance_Å": 1.73, "stretching_constant_eV_per_Å2": 28.7}], "B's_neighbours_in_the_pure_crystal": [{"to": "4 N", "distance_Å": 1.56, "stretching_constant_eV_per_Å2": 10.5}], "principal_stiffnesses_against_moving_that_atom_alone_eV_per_Å2": {"As": [55.6, 55.6, 55.6], "B in the pure crystal": [34.8, 34.8, 34.8]}}, "PBEsol": {"mean_conductivity_at_300_K_without_free_carriers_W_per_m_K": {"pure": 844, "1e17 per cm³": 839, "1e18 per cm³": 804, "1e19 per cm³": 649, "1e20 per cm³": 339, "1e21 per cm³": 106}, "defects_per_cm3_that_lower_it_by": {"a tenth": 2.6e+18, "half": 5.6e+19}, "with_1e20_defects_per_cm3": {"fall_at_300_K_percent": 60, "added_thermal_resistivity_at_300_K_m_K_per_kW": 1.8, "conductivity_at_300_K_with_part_of_the_scattering_W_per_m_K": {"the change of mass alone": 349, "the change of the bonds alone": 633}, "other_conductivities_W_per_m_K": {"at 200 K": {"pure": 1640, "with_defects": 487}, "at 400 K": {"pure": 626, "with_defects": 304}, "at 600 K": {"pure": 436, "with_defects": 260}, "with boundaries that limit free paths to 20 nm, at 300 K": {"pure": 69.5, "with_defects": 57.6}, "with boundaries that limit free paths to 100 nm, at 300 K": {"pure": 225, "with_defects": 139}, "with boundaries that limit free paths to 1000 nm, at 300 K": {"pure": 566, "with_defects": 233}}, "below_which_half_of_the_heat_is_carried_by_relaxation_times_at_300_K": {"frequency_THz": {"pure": 11}, "free_path_nm": {"pure": 290}}, "mean_scattering_rates_of_phonons_at_300_K_per_ns": {"3 THz": {"by_the_defects": 0.86, "by_their_mass_alone": 0.8, "by_their_bonds_alone": 0.034, "in_the_pure_crystal": 5.2}, "4 THz": {"by_the_defects": 3.6, "by_their_mass_alone": 3.3, "by_their_bonds_alone": 0.11, "in_the_pure_crystal": 9.2}, "6 THz": {"by_the_defects": 57, "by_their_mass_alone": 45, "by_their_bonds_alone": 0.68, "in_the_pure_crystal": 17}, "8 THz": {"by_the_defects": 560, "by_their_mass_alone": 500, "by_their_bonds_alone": 2.5, "in_the_pure_crystal": 23}, "12 THz": {"by_the_defects": 92, "by_their_mass_alone": 94, "by_their_bonds_alone": 20, "in_the_pure_crystal": 37}, "16 THz": {"by_the_defects": 88, "by_their_mass_alone": 66, "by_their_bonds_alone": 63, "in_the_pure_crystal": 69}}}, "lowest_resonance": {"frequency_THz": 7.9}, "the_guest's_neighbours": [{"to": "4 N", "distance_Å": 1.74, "stretching_constant_eV_per_Å2": 26.6}], "B's_neighbours_in_the_pure_crystal": [{"to": "4 N", "distance_Å": 1.56, "stretching_constant_eV_per_Å2": 10.0}], "principal_stiffnesses_against_moving_that_atom_alone_eV_per_Å2": {"As": [51.2, 51.2, 51.2], "B in the pure crystal": [33.0, 33.0, 33.0]}}}, "agreement": "At 300 K, 1e20 of these defects per cm³ lower the mean conductivity by 59% in r²SCAN, 60% in HSE06 and 60% in PBEsol. So the methods agree closely on the added resistivity, whose largest value is 1.06 times the smallest. Beside that of the B that it replaces, the guest's mean stiffness is 64% higher in r²SCAN, 59% higher in HSE06 and 55% higher in PBEsol. In every method the change of mass alone scatters more than that of the bonds. The lowest resonance is at 8.3 THz in r²SCAN, 8.3 THz in HSE06 and 7.9 THz in PBEsol.", "structure": {"host": {"cell_in_Å": {"r²SCAN": {"a": 3.613}, "HSE06": {"a": 3.597}, "PBEsol": {"a": 3.607}}, "sites_in_r²SCAN": [["B", "4a", 0.0, 0.0, 0.0], ["N", "4c", 0.25, 0.25, 0.25]], "starting_structure": "a measured one from the Crystallography Open Database"}, "the_guest's_place_in_r²SCAN_as_fractions_of_the_cell": [0.0, 0.0, 0.0], "nearby_atoms_in_r²SCAN_in_Å_from_the_guest_with_x_along_a_and_y_in_the_plane_of_a_and_b": [["As", 0.0, 0.0, 0.0], ["N", 1.0, 1.0, 1.0], ["N", -1.0, -1.0, 1.0], ["N", -1.0, 1.0, -1.0], ["N", 1.0, -1.0, -1.0], ["B", 1.87, 1.87, -0.02], ["B", -1.87, -1.87, -0.02], ["B", -1.87, -0.02, -1.87], ["B", 0.02, 1.87, -1.87], ["B", 1.87, -0.02, 1.87], ["B", 0.02, -1.87, 1.87], ["B", 1.87, -1.87, 0.02], ["B", -0.02, -1.87, -1.87], ["B", 1.87, 0.02, -1.87], ["B", -1.87, 1.87, 0.02], ["B", -1.87, 0.02, 1.87], ["B", -0.02, 1.87, 1.87]]}, "notes": {"on all the methods": ["These values are for this defect alone, spread at random, with no clusters or precipitates. The higher concentrations may be far more than the crystal can dissolve.", "A charged defect comes with free carriers or with other defects that balance its charge, and their own scattering is left out, as is any heat that carriers conduct. For a shallow dopant, the free carriers can scatter more than the dopant does.", "The charge's pull on the ions is included only within the supercell. In 16 tests in r²SCAN, carrying it on to 11 Å by Coulomb's law typically raised the added resistivity by about 10% (from −4 to +21%), so it's probably a little low here, unless other charges screen that pull. The rates at the lowest frequencies typically rose by half, and at most nearly threefold, while some others fell. In 56 more tests it moved the lowest resonance by over 10% in about a tenth, and at most by a factor of two.", "Spin–orbit coupling is left out.", "In r²SCAN, the added resistivity at 1e20 per cm³ changes by 1.7% without the finest mesh of wavevectors, by relaxation times, and by 0.43% if the second neighbours' own force constants come from the strain alone.", "In the small supercell, one k-point leaves a force of up to 0.15 eV/Å in r²SCAN on the structure that was relaxed with several. So the defect feels its periodic images strongly there, and the other methods' differences from r²SCAN are less sure.", "The pure crystal's own force constants and scattering rates were calculated once beforehand, in 86 core-hours, which the runs below leave out.", "VASP prints its BRMIX warning once in a charged cell's first, rough run, since that starts from neutral atoms' density. That one is harmless."]}, "run_times": ["r²SCAN relaxation in VASP (64 atoms): 187 s on 32 vCPUs (AMD EPYC).", "r²SCAN relaxation in VASP, 2 runs (64 to 216 atoms): 34 to 526 s each on 16 vCPUs (Intel Xeon).", "r²SCAN force constants in VASP, 2 runs (64 to 216 atoms): 340 to 1,750 s each on 16 vCPUs (AMD EPYC).", "the change in the force constants, and the supercell's stability, 4 runs: 1 to 3 s each on 4 vCPUs (AMD EPYC, Intel Xeon).", "the T-matrix, and the Boltzmann equation in phono3py, 3 runs: 276 to 441 s each on 16 vCPUs (AMD EPYC, Intel Xeon).", "the scattering's phase shifts, for any resonances, 3 runs: 86 to 116 s each on 16 vCPUs (AMD EPYC, Intel Xeon).", "HSE06 relaxation in VASP (64 atoms): 106 s on 16 vCPUs (AMD EPYC).", "HSE06 force constants in VASP (64 atoms): 570 s on 16 vCPUs (AMD EPYC).", "PBEsol relaxation in VASP (64 atoms): 42 s on 16 vCPUs (AMD EPYC).", "PBEsol force constants in VASP (64 atoms): 111 s on 16 vCPUs (AMD EPYC)."]}